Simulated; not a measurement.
{"formula": "RbCu4F8", "space_group": "C2/m", "property": "a calculation that gave no result", "of": {"calculation": "magnetocrystalline anisotropy", "settings": {"functional": "r2SCAN", "self-consistent": false}}, "method": {"name": "magnetocrystalline anisotropy, for the crystal as relaxed in r²SCAN+U (U = 3 eV on Cu)", "program": "dft"}, "notes": ["The remaining notes are on the crystal's structure and ground state.", "r²SCAN+U can choose the wrong magnetic order, or give one to a crystal that really has none."], "caution": "The crystal's structure or ground state is in some doubt; see the notes after the results.", "structure": {"cell": {"a": 11.512, "b": 5.935, "c": 7.611, "beta": 118.81}, "sites": [["Rb", "2a", 0, 0, 0], ["Cu", "2c", 0, 0, 0.5], ["Cu", "2d", 0, 0.5, 0.5], ["Cu", "4f", 0.25, 0.25, 0.5], ["F", "4i", 0.2367, 0, 0.6568], ["F", "4i", 0.2605, 0, 0.3381], ["F", "8j", 0.0208, 0.2335, 0.3433]], "relaxed_in": "r²SCAN+U (U = 3 eV on Cu)", "starting_structure": "a calculated one from the Alexandria database"}, "ground_state": {"method": "r²SCAN+U", "program": "dft", "energy_above_hull_meV_per_atom": 94, "magnetic_order": "ferromagnetic", "kind_of_order_is_decided_in_this_method": false}, "notes_on_the_results": {"notes": ["The anisotropy is not settled, since the spins' response to spin–orbit coupling comes out unstable. An unstable response may be the method's fault, or the calculated collinear order may be no minimum.", "The remaining notes are on the crystal's structure and ground state.", "The lowest calculated mixture of competing phases rests on the fitted energy of Cu, with which that metal's compounds are usually off by 0.1 eV for each of its atoms, and seldom by over 0.3. Alloys and other metal-rich compounds of Cu are left out in r²SCAN+U, and one of them might lower the mixture.", "The magnetic order is undecided, since the lowest states are too close to rank with confidence.", "The ground state's Fermi level lies less than 0.1 eV above a gap of about 1.5 eV, with 1 electron between them for every 13 atoms.", "The crystal comes out as a metal with its U, which suits insulators: a U favours moments, and an order of charges or orbitals that would open a gap can be missed."]}, "run_times": {"this_calculation": ["r²SCAN single point with force-theorem magnetic anisotropy, stopped by an error, 3 runs (13 atoms, 192 k-points, spin-polarised): 57 s to 4.1 min each on 16 vCPUs (Intel Xeon), summing to 8.3 min."]}}